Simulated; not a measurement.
{"material": "amorphous Ni₆₀B₂₅Fe₁₅", "nominal_atomic_percent": {"B": 25.0, "Fe": 15.0, "Ni": 60.0}, "how_its_cells_were_made": "The learned potential PET-OMat-S 1.0 cooled 6 melts of about 100 atoms (starting temperature 2600 to 2800 K) at 71 to 76 K/ps, with its pressure corrected to DFT's, to 45% of their starting temperature, and then to 300 K in a few ps. VASP, in r²SCAN at one k-point, with collinear spin from a ferromagnetic start, then relaxed each glass's atoms and volume at 0 K. So fast a quench leaves more disorder than a real glass has, and the composition may really crystallise or unmix.", "cell": "Number 4 of 6. One cell's values scatter about the glass's.", "atoms_in_the_cell": {"B": 26, "Fe": 15, "Ni": 61}, "structure": {"method": "A learned potential's quench, relaxed in r²SCAN by VASP.", "cubic_cell_side_angstrom": 9.901, "positions_angstrom": {"B": [[1.67, 2.65, 0.13], [8.93, 4.49, 0.09], [7.21, 3.15, 2.82], [5.63, 3.93, 9.74], [9.75, 2.79, 7.37], [6.08, 0.96, 8.27], [1.42, 6.25, 2.07], [2.85, 5.69, 5.54], [1.31, 9.55, 1.91], [7.38, 8.46, 5.7], [9.02, 0.79, 9.65], [8.11, 0.33, 3.15], [9.88, 5.81, 1.08], [3.03, 1.51, 9.5], [2.47, 7.37, 6.35], [9.27, 5.71, 7.02], [8.39, 4.05, 4.18], [4.5, 7.12, 3.06], [1.73, 2.12, 4.15], [5.96, 5.53, 5.62], [7.61, 6.64, 3.19], [1.94, 0.68, 6.66], [7.7, 7.14, 8.55], [4.66, 0.55, 4.82], [5.38, 9.88, 1.32], [3.55, 8.05, 7.62]], "Fe": [[0.81, 8.85, 5.51], [5.42, 9.17, 6.61], [3.42, 5.53, 2.04], [5.27, 7.23, 8.57], [3.04, 7.63, 9.63], [7.36, 9.25, 7.82], [4.85, 9.46, 9.07], [2.46, 0.02, 3.75], [3.62, 3.6, 8.62], [3.01, 5.72, 7.73], [4.17, 1.54, 2.65], [6.27, 1.52, 6.19], [1.94, 5.5, 0.0], [9.65, 5.86, 3.39], [4.45, 3.77, 6.09]], "Ni": [[4.99, 1.83, 0.21], [1.3, 7.65, 7.98], [3.21, 3.39, 3.58], [2.05, 3.88, 5.85], [7.11, 0.57, 0.1], [6.14, 7.31, 4.37], [9.48, 4.06, 5.84], [9.01, 7.74, 6.9], [9.17, 9.53, 1.57], [4.16, 1.47, 7.6], [7.05, 5.57, 9.74], [4.46, 6.85, 6.19], [6.56, 1.35, 2.32], [5.6, 5.09, 7.69], [1.87, 5.24, 3.81], [9.4, 6.24, 9.02], [9.1, 8.66, 9.25], [5.52, 3.8, 1.86], [8.21, 6.01, 5.22], [3.2, 1.72, 5.41], [2.74, 7.89, 2.11], [0.73, 8.05, 3.2], [6.56, 9.86, 4.46], [6.78, 6.97, 6.8], [8.88, 2.03, 1.86], [6.88, 8.12, 0.1], [1.68, 1.77, 2.15], [0.56, 1.75, 5.76], [8.49, 8.3, 4.05], [0.87, 6.28, 5.82], [6.06, 6.26, 2.01], [0.77, 3.99, 1.44], [3.24, 3.33, 1.07], [8.48, 7.13, 1.5], [3.21, 9.27, 5.97], [5.53, 2.6, 4.23], [7.37, 3.09, 0.29], [4.63, 9.09, 3.28], [3.26, 0.07, 1.03], [6.65, 4.85, 3.81], [8.55, 0.18, 5.82], [0.26, 3.28, 3.65], [2.57, 9.72, 8.34], [0.12, 0.6, 3.68], [4.4, 5.42, 4.22], [2.86, 7.4, 4.37], [8.31, 4.19, 8.04], [8.13, 1.66, 7.89], [6.09, 2.91, 8.11], [4.5, 5.49, 0.03], [1.03, 0.61, 0.13], [0.19, 0.18, 7.66], [0.86, 7.73, 0.7], [1.76, 2.19, 7.95], [6.87, 8.81, 2.31], [8.04, 2.07, 4.35], [9.73, 2.69, 9.42], [8.23, 4.64, 1.98], [7.01, 3.84, 6.0], [4.82, 7.96, 1.16], [0.88, 4.54, 7.91]]}}, "density": {"method": "The volume that VASP's r²SCAN gave after the learned potential's quench.", "known_error": "Against 31 measured amorphous metals it was 3% high on average, and its root-mean-square error in a change was 9%.", "g_per_cm3": 8.04}}